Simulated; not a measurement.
{"formula": "LiMnCrF6", "space_group": "P-31c", "property": "magnetic ground state among collinear orders", "method": {"name": "r²SCAN+U (U = 1.7 eV on Mn and 1 eV on Cr)", "program": "dft", "known_error": "On oxides and halides with a U in our tests, it told rightly whether a magnet has a net moment or is an antiferromagnet in 158 of 184, missed measured ordered moments by 0.3 μB on average, and gave an order to 10 of 11 that really have none. Its competing phases and elements may have used any of our builds. Put on one zero, their energies agreed within 0.13 meV per atom in nine of ten, but about one magnetic run in fifty ended in another state."}, "notes": ["The moments are spins alone, and a site's is that within a sphere whose radius is about 0.4 of its atom's shortest bond.", "In our tests on five chlorides and bromides, the gap in r²SCAN with a U was up to 1.5 eV too narrow. We have tested no fluoride, whose gap may be several eV too narrow."], "caution": "Some of these results are doubtful; see the notes after them.", "structure": {"cell": {"a": 5.264, "c": 8.667}, "sites": [["Li", "2b", 0, 0, 0], ["Mn", "2c", "1/3", "2/3", 0.25], ["Cr", "2d", "2/3", "1/3", 0.25], ["F", "12i", 0.0294, 0.3584, 0.6299]], "relaxed_in": "r²SCAN+U (U = 1.7 eV on Mn and 1 eV on Cr)", "starting_structure": "a calculated one from the Alexandria database"}, "values": {"magnetic_order": "ferromagnetic", "kind_of_order_is_decided_in_this_method": false, "net_moment_μB_per_formula_unit": 8.0, "magnetisation_T": 0.9, "site_moments_μB": {"Mn": 4.27, "Cr": 2.42, "F": 0.04}, "list_of_orders": [{"order": "parallel spins", "energy_meV_per_magnetic_atom": 0}, {"order": "spins opposed in none of the Cr–Mn pairs at 3.04 Å and half at 4.33 Å", "energy_meV_per_magnetic_atom": 0.2}, {"order": "spins opposed in none of the Cr–Mn pairs at 3.04 Å and all at 4.33 Å", "energy_meV_per_magnetic_atom": 0.4}, {"order": "spins opposed in 1/3 of the Cr–Mn pairs at 3.04 Å and all at 4.33 Å", "energy_meV_per_magnetic_atom": 0.7}, {"order": "spins opposed in all of the Cr–Mn pairs at 3.04 Å and none at 4.33 Å", "energy_meV_per_magnetic_atom": 1.6}, {"order": "Cr opposed to Mn (spins opposed in all of the Cr–Mn pairs at 3.04 Å and all at 4.33 Å)", "energy_meV_per_magnetic_atom": 1.8}]}, "measured": ["Measured on LiMnCrF6 (phase not stated): saturation moment per atom 0.456 μB (4.2 K)."], "ground_state": {"method": "r²SCAN+U", "program": "dft", "energy_above_hull_meV_per_atom": 62}, "notes_on_the_results": {"notes": ["By their coarse meshes of k-points, the list's energies can be several meV off.", "The crystal lies 62 meV per atom above another structure of this formula, one built by analogy with a form of LiMnVF₆, in space group P321.", "The magnetic order is undecided, since the lowest states are too close to rank with confidence. One of them has opposed spins and no net moment, and the values are for another.", "This is the lowest state found from 14 collinear starts. The list's distances and energies, per Mn or Cr atom, are from rougher runs with fewer k-points, on the structure relaxed from parallel spins. The gap depends on the order: in r²SCAN+U and on the same k-points, another state, with opposed spins and no net moment, has a gap that is 0.07 eV wider. In the rougher runs, an opposed order at +1.6 meV per Mn or Cr atom has a gap in r²SCAN+U that is 0.14 eV wider than parallel spins'. The list leaves out further states, from +0.7 up."]}}